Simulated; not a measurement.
{"fragment": "CH2CHCC", "formula": "C4H3", "face": "Cu(111)", "about": "Part of a network of reactions for the thermal atomic layer deposition of Cu on itself. The slab was cut from the crystal at rev-vdW-DF2's lattice (a = 3.608 Å), and is 6.2 Å thick, with its lowest 50% of atoms held. In rev-vdW-DF2's tests of this slab with Cl, CO and an adatom, a finer k-mesh than the energies' moved an energy of adsorption by up to 0.02 eV (1.4%), a wider cell (where the site was the same) by 0.03 eV (2.2%), and more held layers by 0.04 eV (3.0%), where the percentages are of those energies' mean size.", "method": "Plane-wave PAW DFT. rev-vdW-DF2 made the structures and vibrations, from starts that learned potentials proposed, and r²SCAN+rVV10, optB88-vdW and RPBE are single points on those structures. optB88-vdW is close kin to rev-vdW-DF2, so their agreement shows little, and RPBE has no dispersion, so it binds large fragments too weakly. A star marks what is adsorbed. Each fragment is alone in its cell on a clean face, where a film that grows is crowded and rough. Energies are electronic, with no zero-point energy unless they say so. The slab is Cu64, with its lowest 32 atoms held, in a cell of 0.90 nm² by 22.5 Å, with a dipole correction. Its k-mesh is 2×2 shifted for structures and 4×4 shifted for energies, which are extrapolated from a Gaussian smearing of 0.2 eV. Each energy had a search for lower electronic states. rev-vdW-DF2's also tested for a magnet, and the other methods have spin only where it found one. Free molecules and solids were relaxed in rev-vdW-DF2 too, in cells and meshes of their own, and each method has one cutoff for them and the slab. Atoms count as bonded within 1.22 times the sum of their covalent radii plus 0.1 Å, and hollows of different stacking aren't told apart. Wavenumbers are with the slab held still, so by the reduced mass the stretch of a bond to one of its atoms is too low, by up to about half where that atom is much the lighter.", "search": "The learned potential PET-MAD relaxed 112 starts, which were made by docking it at random sites. It then tried 64 changes to the lowest. Another learned potential relaxed 144 more starts. DFT relaxed 5 of the proposed structures.", "known_errors": ["Against 9 binding energies of H, O and small molecules on Ru, Rh and Ir, derived from measurements, the mean absolute error was 0.33 eV (29% of the mean size) in rev-vdW-DF2, 0.49 (43%) in r²SCAN+rVV10, 0.33 (29%) in optB88-vdW and 0.29 (25%) in RPBE. In rev-vdW-DF2, all of them were too strong. RPBE's error is mostly that of NH₃ and two alkanes, which it binds too weakly or not at all. In rev-vdW-DF2, 7 differences between them of over 0.2 eV (0.61 on average) were 25% off, and 100% had the right sign. So rev-vdW-DF2 missed our pass mark (0.2 eV and 25%, with differences under 50% off and 85% right in sign). Trends between faces are barely tested. No measured case had a halogen, a precursor or a large ligand, or was on Mo or a compound.", "A random 75 early fragments were searched again, about three times as hard and from another seed. In rev-vdW-DF2 that found a state over 0.1 eV lower (3% of a mean formation energy) in 6 of them, by at most 0.8 eV. The larger ones among them had had about 50 to 65 starts on PET-MAD, where later ones have 112."], "first_starts_that_became_something_else_on_PET-MAD": {"cyclo[CCCH2CH]*": 2, "cyclo[C(C)CH2CH]*": 1}, "formation_energy_eV": {"reaction": "4 CH4(g) → CH2CHCC* + 6.5 H2(g)", "rev-vdW-DF2": 6.08, "r²SCAN+rVV10": 6.5, "optB88-vdW": 5.98, "RPBE": 7.05, "range": "1.07 eV, 17% of their mean size (0.52 eV without RPBE)", "signs": "agree"}, "in_rev-vdW-DF2": {"bonded": "C to 3 Cu; C to 1 Cu", "bonds_to_the_slab_Å": {"C1–Cu(s)": [1.98, 1.99, 2.07], "C2–Cu(s)": [2.33]}, "own_bonds_Å": {"C1–C2": 1.27, "C2–C3": 1.41, "C3–H4": 1.1, "C3–C5": 1.35, "C5–H6": 1.09, "C5–H7": 1.09}, "bader_charge_e": -0.47, "bader_charges_e": {"C1": -0.32, "C2": -0.33, "C3": 0.06, "H4": 0.06, "C5": -0.02, "H6": 0.04, "H7": 0.04}, "work_function_eV": {"clean": 5.02, "with_it": 4.34}, "d_band_centre_of_the_bonded_atoms_when_clean_eV": -2.44, "largest_move_of_a_slab_atom_Å": 0.14, "wavenumbers_cm-1": "43 54 106 154 193 227 322 362 531 663 896 908 941 1065 1265 1389 1572 1881 3028 3038 3143", "poses_and_their_eV_above_it_on_the_structures_mesh": [["C to 3 Cu; C to 1 Cu", 0.0], ["C to 3 Cu; C to 1 Cu", 0.02], ["C to 3 Cu; C to 2 Cu; C to 1 Cu (×2)", 0.09]], "structure_Å": "C1 0.00 0.00 1.38; C2 -0.76 0.43 2.29; C3 -1.40 0.79 3.50; H4 -0.87 0.49 4.41; C5 -2.57 1.45 3.59; H6 -2.99 1.69 4.57; H7 -3.11 1.77 2.70; Cu(s) -1.40 0.80 0.08; Cu(s) -0.01 -1.49 0.07; Cu(s) 1.28 0.75 0.06"}, "run_times": ["a search for a fragment's poses with the learned potential PET-MAD (71 atoms): 300 s on 16 vCPUs (AMD EPYC).", "relaxations with a learned potential, and not DFT (71 atoms): 21 s on one shared H100.", "rev-vdW-DF2 relaxation of a slab, 6 runs (64 to 71 atoms): 33 to 530 s each on 16 vCPUs (AMD EPYC, Intel Xeon).", "rev-vdW-DF2 single point on a slab, with a search for lower electronic states, 4 runs (64 to 71 atoms): 61 to 552 s each on 16 vCPUs (AMD EPYC, Intel Xeon).", "r²SCAN+rVV10 single point on a slab, with a search for lower electronic states, 2 runs (64 to 71 atoms): 156 to 384 s each on 16 vCPUs (AMD EPYC, Intel Xeon).", "optB88-vdW single point on a slab, with a search for lower electronic states, 2 runs (64 to 71 atoms): 51 to 175 s each on 16 vCPUs (AMD EPYC, Intel Xeon).", "RPBE single point on a slab, with a search for lower electronic states, 2 runs (64 to 71 atoms): 42 to 127 s each on 16 vCPUs (AMD EPYC, Intel Xeon).", "rev-vdW-DF2 force constants of an adsorbate by finite differences in the DFT code, 2 runs (71 atoms): 421 to 677 s each on 16 vCPUs (AMD EPYC, Intel Xeon)."]}